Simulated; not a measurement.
{"formula": "KF", "space_group": "Fm-3m", "property": "orbital make-up of the electronic states", "method": {"name": "r²SCAN, with Löwdin's projections of the states", "program": "our DFT code", "known_error": "In our tests on 61 crystals, our DFT code and VASP agreed within 0.05 eV on a centre and 1 point on a share nine times in ten, but another choice of orbitals often changes a share by 10 to 60% of itself, and typically moves a centre by 0.1 eV, or by 0.3 for an early metal's d and 0.7 for a metal's p."}, "notes": ["Our DFT code projects the states on free atoms' orbitals, made orthogonal by Löwdin's method, and our own script averages over energy, so counts and shares are approximate.", "A shell's centre is the mean energy of the middle 80% of its filled states, over all its element's atoms, and its marks are the means around their 10% and 90% points. Its count includes its share of the bonds, so a formally empty shell has one too.", "What a shell has below the lowest energy that is counted, as in the 2s bands of N, O and F, is left out, so its count can be short.", "Energies are from the valence-band top, and states are counted down to −12 eV, or −17 for K 3p. A shell may have gaps between its marks, so its centre is a mean and needn't be a level. Weight in a distant band can pull a mark far out, and the centre too.", "The shares of the highest filled and the lowest empty state are means over any states that are degenerate with them. Those within 0.3 eV can differ, since a flatter band nearby can outweigh that state.", "The remaining notes are on the crystal's structure and ground state.", "The gap of a halide in r²SCAN is typically 25 to 35% too narrow, by our tests."], "caution": "Some of these results are doubtful; see the notes after them.", "values": {"filled_shells": {"K 3p": {"electrons_per_atom": 6.0, "centre_eV": -9.65, "lower_mark_eV": -9.9, "upper_mark_eV": -9.5}, "F 2p": {"electrons_per_atom": 5.8, "centre_eV": -0.27, "lower_mark_eV": -0.6, "upper_mark_eV": -0.1}}, "shares_within_0.3_eV_of_the_valence_band_top_percent": {"F 2p": 97, "the rest": 3}, "shares_within_0.3_eV_of_the_conduction_band_bottom_percent": {"F 2p": 1, "the rest": 99}, "shares_of_the_highest_filled_state_percent": {"F 2p": 99, "the rest": 1}, "shares_of_the_lowest_empty_state_percent": {"the rest": 100}}, "structure": {"cell": {"a": 5.318}, "sites": [["K", "4a", 0, 0, 0], ["F", "4b", 0.5, 0.5, 0.5]], "relaxed_in": "r²SCAN", "starting_structure": "a measured one from the Crystallography Open Database"}, "ground_state": {"method": "r²SCAN", "program": "our DFT code", "energy_above_hull_meV_per_atom": 0, "magnetic_order": "none"}, "notes_on_the_results": {"notes": ["The highest energy at which K 3p holds most of the states is −9.42 eV, and the next band begins 8.65 eV above that.", "The rest of the states lies in shells that aren't named, such as most elements' outer s, or in no orbital, as between the atoms. At the conduction-band bottom it is so large that the named shells are a poor description. Most metals' empty p shells aren't projected on, so their neighbours' counts and shares take in part of that weight.", "The remaining notes are on the crystal's structure and ground state.", "Only estimates put some other structures of this formula higher, so one may still be lower. They rest partly on a stored DFT result in ABINIT's r²SCAN, shifted by a fit to the scale of our DFT code's r²SCAN, and partly on a structure that a learned potential relaxed, and DFT didn't."]}, "run_times": {"this_property": ["Our DFT code, r²SCAN single point with density of states (2 atoms, 8×8×8 k-mesh, 18×18×18 k-mesh for the density of states): 3 s on 4 vCPUs (AMD EPYC)."]}}